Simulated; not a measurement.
{"subject": "A step of wet etching: the Ge–Si bond of Ge(SiH₃)₂(OH)–SiH₃, attacked in water by H₂O₂ with F⁻, as an oxidant, with 3 further water molecules", "context": "The cluster is a free molecule that stands for one site of SiGe, with no lattice to hold it. The etchant is met in buffered HF with H₂O₂. Clusters and etchants are crossed systematically, so this needn't be a workable etch, and one step's rate isn't a film's etch rate.", "cluster_smiles": "[OH][Ge:1]([SiH3])([SiH3])[SiH3:2]", "etchant_smiles": "[OH:3][OH:4].[F-]", "numbered_atoms": "1 is the centre, 2 leaves it, and 3 or an atom like it attacks, and parts from 4. Protons on N, O, S and halogens are free to move, so the names are of the starting forms.", "total_charge": -1, "method": {"search": "A learned potential (OrbMol-v2), with a correction for the solvent that we fitted to DFT, searched at random for the complexes, intermediates and saddles, with protons passing directly or by way of the other molecules. It kept only paths on which the named etchant breaks the named bond, though a water may bind the centre too, and which leave the cluster's other bonds whole. So an attack by another of the molecules, on another bond or on a capping group may be faster. Most of that search ran on a quicker network that we taught to copy the potential, which then refined the lowest. All structures are closed shells, so no path by way of radicals, or of the solid's own electrons and holes, was searched.", "structures_and_vibrations": "B3LYP-D4 in PySCF, in a C-PCM continuum of water with SMD's radii (but at least 2 Å for metals), then converged the lowest candidates, followed each saddle downhill to both its ends by relaxations in short steps, and gave the vibrations, by differences of its forces. Its basis is def2-SVP on H to F, and def2-TZVP on heavier atoms without the main groups' f functions, with diffuse functions on N, chalcogens and halogens. Every structure, vibration and energy here is from DFT or beyond. ", "energies": "Final energies are single points by PySCF, in the def2-TZVPD basis with density fitting, in SMD's continuum of water at 25 °C, with SMD18's radii for Br and I and at least 2 Å for each metal. Elements past Kr have def2's scalar-relativistic core potentials, and there is no other relativity, no spin–orbit coupling and no counterpoise correction. The second continuum is C-PCM, with 1.2 times the van der Waals radii (1.32 Å for H, and at least 2.4 Å for metals) and no surface tensions. The values in a vacuum are on the same structures. There most ions with two or more negative charges don't bind their last electrons, which only the basis holds in. CCSD(T) is a composite estimate of its basis limit in a vacuum, with ωB97M-V's solvation energy added: Hartree–Fock in quadruple zeta, MP2's correlation extrapolated from triple and quadruple zeta (both by PySCF), and Psi4's DLPNO-CCSD(T) less its local MP2 in triple zeta, with its normal cut-offs, but for a tight one on pairs and looser ones on triples. The bases are jun-cc-pV(n+d)Z for H, B to F and Al to Cl, cc-pwCVnZ for the d block, and aug-cc-pwCVnZ less its highest diffuse shell for the heavier p block, with core potentials from Cu on. The d block's outer cores and the heavier p block's d shells are correlated, and other cores are frozen. On 14 small reactions of ours, the local approximation was 0.014 eV (0.6% of their mean size) from canonical CCSD(T) on average, and at most 0.04 eV (3%), and bound every complex a little too weakly.", "charges_and_bond_orders": "Charges, Wiberg's bond orders (both in intrinsic atomic orbitals) and frontier levels are ωB97M-V's in SMD. Atoms are numbered by their lines in that point's own structure, and angles are in degrees.", "free_energies": "A free energy adds to each method's energy the zero-point and thermal terms of a rigid rotor and harmonic oscillator, with Grimme's free-rotor entropy for soft modes, at 1 mol/L. Each state is the lowest arrangement that was found for it, with no symmetry number or entropy of conformers, so values are for one bond. Changes of conformer and of hydrogen bonds, the moves of protons away from an intermediate's centre or within the reactants' and products' complexes, and a metal's uptake of water are all taken to be fast.", "barriers_and_rates": "The barrier is the largest rise in free energy along the path, from the separate reactants, their complex, or any intermediate that is reached before that rise's top. B3LYP-D4, with estimated thermal terms, judges which minima off the path are so reached. But where such a minimum seemed deep enough to raise the barrier, and its way in lay within about 30 kJ/mol of that top, ωB97M-V at 25 °C settles it for all methods. Every method's barrier is along the path that is lowest by ωB97M-V, which needn't be its own lowest. Rates are Eyring's, with no tunnelling or recrossing. The continuum is that of pure water at 25 °C at every temperature, which is a rough stand-in for a hot or concentrated bath, and its own entropy is counted in the energy. Bringing molecules together costs a gas's entropy here, so a barrier from the separate reactants probably grows too fast with temperature, by roughly 15 kJ/mol in 100 K, and these rates give no reliable activation energy."}, "known_errors": "These calculations missed their check against measurements, in every method. On 31 measured rates of molecules in water, ωB97M-V's barriers are 13 kJ/mol (17%) off on average, which is over a hundredfold in rate. It orders 49 of 53 clearly different pairs of molecules' rates rightly, but its differences are about as far off as the measured ones are large. Against 19 etch rates of Si, Ge and their compounds, each taken as one site's barrier, it's 27 kJ/mol (30%) off, and orders only 16 of 21 clear pairs rightly, so it doesn't predict selectivities. Its 22 activation energies are 30 kJ/mol (51%) too low on average. No molecule tested an oxidation, fluoride's attack on Si, or any bond of Si or Ge but Si–O, and nothing tested HfO₂, ZrO₂, a low-k film or any III–V compound but AlN. For bonds of Ge, ωB97M-V rightly makes SiGe slower than Si in TMAH, but with a barrier 40 kJ/mol (46%) too high. That of Ge in H₂O₂ is 57 (83%) too high, which wrongly makes it slower than Si there, though it really etches far faster. In our oxidations by peroxides, ωB97M-V is on average 14 kJ/mol (about 12% of the barrier) above CCSD(T) at 100 highest saddles whose O–O is over 1.7 Å, by up to 49, but on average level with it at 292 shorter ones. So a barrier with a long O–O is probably too high, and its choice between two mechanisms with unlike O–O lengths is unreliable. The products' complex is the lowest oxidised form that was found, which may lie further steps beyond the last saddle. In our own tests, three new searches in place of the one, with an earlier and less thorough way of following them up, moved 102 barriers by 4 kJ/mol (6%) on average, 13 of them by over 10, and by at most 26. Converging and vibrating the structures again in a triple-zeta basis on every atom moved 21 smaller cases' barriers by 1.2 kJ/mol (1.4%) on average, and by at most 4. The forces leave out the grid's response. Adding it, on a finer grid, moved 34 structures' free energies by 0.3 kJ/mol on average (0.4% of a typical barrier), and by at most 3.", "separate_reactants": {"about": "The zero of every level is the cluster alone at 1 mol/L, and the etchant together with its waters at 1 mol/L, each in the continuum. That leaves out the coming together of F⁻ and H₂O₂ from a dilute bath, whose free energy is −6 kJ/mol by ωB97M-V at 1 mol/L, from three waters round each. The etchant's waters are arranged as in a further search, for forms with fewer hydrogen bonds, whose softer vibrations lower the free energy. ", "cluster": {"centre": "Ge2", "centre's_charge": 0.33, "centre's_neighbours": [{"atoms": "Ge2–Si5", "group": "SiH₃, which leaves", "length_ang": 2.404, "bond_order": 0.96, "charge": 0.42}, {"atoms": "Ge2–O1", "group": "OH", "length_ang": 1.852, "bond_order": 0.73, "charge": -0.89, "hydrogen_bonds_accepted": 0, "angle_from_the_leaving_atom": 107}, {"atoms": "Ge2–Si3", "group": "SiH₃", "length_ang": 2.396, "bond_order": 0.97, "charge": 0.44, "angle_from_the_leaving_atom": 113}, {"atoms": "Ge2–Si4", "group": "SiH₃", "length_ang": 2.404, "bond_order": 0.96, "charge": 0.42, "angle_from_the_leaving_atom": 113}], "highest_filled_eV": -9.252, "lowest_empty_eV": 0.746}, "etchant_with_its_waters": {"molecules": "H₂O₂ + F⁻ + 3 H₂O", "highest_filled_eV": -10.671, "imaginary_modes_counted_as_real_per_cm": ["10i"]}}, "mechanism": "oxidation in several steps", "lowest_path_found": [{"point": "the reactants' complex", "molecules": "GeSi₃H₁₀O + H₂O₂ + F⁻ + 3 H₂O", "free_energy_at_25_C_kJ_per_mol": {"ωB97M-V": 24.5, "PBE0-D3(BJ)": 21.3, "r²SCAN-D4": 16.3, "LC-ωPBE-D3(BJ)": 27.9, "ωB97M-V in C-PCM": 23.4}, "energy_without_thermal_terms_by_ωB97M-V_kJ_per_mol": -53.6, "centre": "Ge2", "centre's_charge": 0.31, "centre's_neighbours": [{"atoms": "Ge2–Si5", "group": "SiH₃, which leaves", "length_ang": 2.403, "bond_order": 0.96, "charge": 0.42}, {"atoms": "Ge2–O1", "group": "OH", "length_ang": 1.845, "bond_order": 0.73, "charge": -0.84, "hydrogen_bonds_accepted": 1, "angle_from_the_leaving_atom": 110}, {"atoms": "Ge2–Si3", "group": "SiH₃", "length_ang": 2.403, "bond_order": 0.96, "charge": 0.43, "angle_from_the_leaving_atom": 112}, {"atoms": "Ge2–Si4", "group": "SiH₃", "length_ang": 2.398, "bond_order": 0.97, "charge": 0.44, "angle_from_the_leaving_atom": 113}], "imaginary_modes_counted_as_real_per_cm": ["11i"]}, {"point": "saddle 1", "what": "Between the two ends of its descents, Si5–F8 forms.", "unstable_mode_per_cm": "74i", "that_mode_mostly_changes": ["Si5–F8"], "free_energy_at_25_C_kJ_per_mol": {"ωB97M-V": 59.8, "PBE0-D3(BJ)": 59.1, "r²SCAN-D4": 56.6, "LC-ωPBE-D3(BJ)": 64.3, "ωB97M-V in C-PCM": 53.8}, "energy_without_thermal_terms_by_ωB97M-V_kJ_per_mol": -13.1, "centre": "Ge2", "centre's_charge": 0.27, "centre's_neighbours": [{"atoms": "Ge2–Si5", "group": "SiH₃, which leaves", "length_ang": 2.429, "bond_order": 0.89, "charge": 0.53}, {"atoms": "Ge2–O1", "group": "OH", "length_ang": 1.88, "bond_order": 0.69, "charge": -0.83, "hydrogen_bonds_accepted": 1, "angle_from_the_leaving_atom": 105}, {"atoms": "Ge2–Si3", "group": "SiH₃", "length_ang": 2.408, "bond_order": 0.97, "charge": 0.41, "angle_from_the_leaving_atom": 114}, {"atoms": "Ge2–Si4", "group": "SiH₃", "length_ang": 2.406, "bond_order": 0.97, "charge": 0.41, "angle_from_the_leaving_atom": 118}], "other_changing_bonds": [{"atoms": "Si5–F8", "length_ang": 2.46, "bond_order": 0.1}], "other_imaginary_modes_counted_as_real_per_cm": ["14i"]}, {"point": "intermediate 1", "what": "an intermediate with the bond whole", "molecules": "GeSi₃H₁₀OF⁻ + H₂O₂ + 3 H₂O", "free_energy_at_25_C_kJ_per_mol": {"ωB97M-V": 29.0, "PBE0-D3(BJ)": 28.6, "r²SCAN-D4": 25.5, "LC-ωPBE-D3(BJ)": 47.9, "ωB97M-V in C-PCM": 19.1}, "energy_without_thermal_terms_by_ωB97M-V_kJ_per_mol": -52.8, "centre": "Ge2", "centre's_charge": 0.12, "centre's_neighbours": [{"atoms": "Ge2–Si5", "group": "SiH₃(F), which leaves", "length_ang": 2.69, "bond_order": 0.59, "charge": 0.82}, {"atoms": "Ge2–O1", "group": "OH", "length_ang": 1.942, "bond_order": 0.62, "charge": -0.8, "hydrogen_bonds_accepted": 2, "angle_from_the_leaving_atom": 102}, {"atoms": "Ge2–Si3", "group": "SiH₃", "length_ang": 2.432, "bond_order": 0.98, "charge": 0.36, "angle_from_the_leaving_atom": 123}, {"atoms": "Ge2–Si4", "group": "SiH₃", "length_ang": 2.431, "bond_order": 0.98, "charge": 0.36, "angle_from_the_leaving_atom": 126}]}, {"point": "held point 1", "what": "No lower saddle was found for this part, in which Ge2–Si5 breaks. In its place this is the structure relaxed with Ge2–Si5 held apart, from which DFT falls to the bonded side when it's let go.", "force_left_on_that_bond_eV_per_ang": 0.12, "free_energy_at_25_C_kJ_per_mol": {"ωB97M-V": 45.5, "PBE0-D3(BJ)": 58.6, "r²SCAN-D4": 49.1, "LC-ωPBE-D3(BJ)": 82.5, "ωB97M-V in C-PCM": 32.0}, "energy_without_thermal_terms_by_ωB97M-V_kJ_per_mol": -33.5, "centre": "Ge2", "centre's_charge": -0.09, "centre's_neighbours": [{"atoms": "Ge2–Si5", "group": "SiH₃(F), which leaves", "length_ang": 4.306, "bond_order": 0.03, "charge": 1.08}, {"atoms": "Ge2–O1", "group": "OH", "length_ang": 1.981, "bond_order": 0.6, "charge": -0.8, "hydrogen_bonds_accepted": 2, "angle_from_the_leaving_atom": 84}, {"atoms": "Ge2–Si3", "group": "SiH₃", "length_ang": 2.456, "bond_order": 1.0, "charge": 0.32, "angle_from_the_leaving_atom": 145}, {"atoms": "Ge2–Si4", "group": "SiH₃", "length_ang": 2.458, "bond_order": 0.99, "charge": 0.32, "angle_from_the_leaving_atom": 123}]}, {"point": "intermediate 2", "what": "an intermediate with the bond broken and nothing in its place", "molecules": "GeSi₂H₇O⁻ + SiH₃F + H₂O₂ + 3 H₂O", "free_energy_at_25_C_kJ_per_mol": {"ωB97M-V": 32.2, "PBE0-D3(BJ)": 37.7, "r²SCAN-D4": 34.9, "LC-ωPBE-D3(BJ)": 58.6, "ωB97M-V in C-PCM": 18.8}, "energy_without_thermal_terms_by_ωB97M-V_kJ_per_mol": -45.2, "centre": "Ge2", "centre's_charge": -0.03, "centre's_neighbours": [{"atoms": "Ge2–Si5", "group": "SiH₃(F), which leaves", "length_ang": 3.118, "bond_order": 0.25, "charge": 1.0}, {"atoms": "Ge2–O1", "group": "OH", "length_ang": 1.969, "bond_order": 0.61, "charge": -0.79, "hydrogen_bonds_accepted": 2, "angle_from_the_leaving_atom": 144}, {"atoms": "Ge2–Si3", "group": "SiH₃", "length_ang": 2.443, "bond_order": 0.99, "charge": 0.34, "angle_from_the_leaving_atom": 101}, {"atoms": "Ge2–Si4", "group": "SiH₃", "length_ang": 2.441, "bond_order": 0.99, "charge": 0.34, "angle_from_the_leaving_atom": 112}]}, {"point": "held point 2", "what": "No lower saddle was found for this part, in which Si5–O6 forms and H23 moves from O6 to O1. In its place this is the structure relaxed with Si5–O6 held apart, from which DFT falls to the bonded side when it's let go.", "force_left_on_that_bond_eV_per_ang": 0.12, "free_energy_at_25_C_kJ_per_mol": {"ωB97M-V": 43.3, "PBE0-D3(BJ)": 56.7, "r²SCAN-D4": 49.0, "LC-ωPBE-D3(BJ)": 76.6, "ωB97M-V in C-PCM": 33.1}, "energy_without_thermal_terms_by_ωB97M-V_kJ_per_mol": -31.7, "centre": "Ge2", "centre's_charge": -0.1, "centre's_neighbours": [{"atoms": "Ge2–Si5", "group": "SiH₃(F), which leaves", "length_ang": 3.956, "bond_order": 0, "charge": 1.08}, {"atoms": "Ge2–O1", "group": "OH", "length_ang": 1.978, "bond_order": 0.61, "charge": -0.8, "hydrogen_bonds_accepted": 2, "angle_from_the_leaving_atom": 76}, {"atoms": "Ge2–Si3", "group": "SiH₃", "length_ang": 2.468, "bond_order": 0.99, "charge": 0.3, "angle_from_the_leaving_atom": 169}, {"atoms": "Ge2–Si4", "group": "SiH₃", "length_ang": 2.451, "bond_order": 1.01, "charge": 0.32, "angle_from_the_leaving_atom": 98}], "other_changing_bonds": [{"atoms": "Si5–O6", "length_ang": 3.366, "bond_order": 0}]}, {"point": "intermediate 3", "what": "an intermediate with the bond broken and nothing in its place", "molecules": "GeSi₂H₈O + SiH₄O₂F⁻ + 3 H₂O", "free_energy_at_25_C_kJ_per_mol": {"ωB97M-V": 18.9, "PBE0-D3(BJ)": 32.7, "r²SCAN-D4": 24.7, "LC-ωPBE-D3(BJ)": 54.6, "ωB97M-V in C-PCM": 10.4}, "energy_without_thermal_terms_by_ωB97M-V_kJ_per_mol": -67.6, "centre": "Ge2", "centre's_charge": -0.08, "centre's_neighbours": [{"atoms": "Ge2–Si5", "group": "SiH₃(F)(O), which leaves", "length_ang": 4.523, "bond_order": 0, "charge": 1.04}, {"atoms": "Ge2–O1", "group": "OH₂", "length_ang": 2.081, "bond_order": 0.49, "charge": -0.69, "hydrogen_bonds_accepted": 0, "angle_from_the_leaving_atom": 55}, {"atoms": "Ge2–Si3", "group": "SiH₃", "length_ang": 2.46, "bond_order": 1.0, "charge": 0.33, "angle_from_the_leaving_atom": 83}, {"atoms": "Ge2–Si4", "group": "SiH₃", "length_ang": 2.453, "bond_order": 1.01, "charge": 0.36, "angle_from_the_leaving_atom": 144}], "imaginary_modes_counted_as_real_per_cm": ["8i"]}, {"point": "saddle 2", "what": "Between the two ends of its descents, Si5–F8 breaks.", "unstable_mode_per_cm": "111i", "that_mode_mostly_changes": ["Si5–F8"], "free_energy_at_25_C_kJ_per_mol": {"ωB97M-V": 67.9, "PBE0-D3(BJ)": 77.4, "r²SCAN-D4": 66.9, "LC-ωPBE-D3(BJ)": 102.4, "ωB97M-V in C-PCM": 53.5}, "energy_without_thermal_terms_by_ωB97M-V_kJ_per_mol": -18.8, "centre": "Ge2", "centre's_charge": -0.09, "centre's_neighbours": [{"atoms": "Ge2–Si5", "group": "SiH₃(F)(O), which leaves", "length_ang": 4.368, "bond_order": 0, "charge": 1.01}, {"atoms": "Ge2–O1", "group": "OH₂", "length_ang": 2.086, "bond_order": 0.49, "charge": -0.7, "hydrogen_bonds_accepted": 0, "angle_from_the_leaving_atom": 69}, {"atoms": "Ge2–Si3", "group": "SiH₃", "length_ang": 2.458, "bond_order": 1.01, "charge": 0.34, "angle_from_the_leaving_atom": 161}, {"atoms": "Ge2–Si4", "group": "SiH₃", "length_ang": 2.451, "bond_order": 1.0, "charge": 0.36, "angle_from_the_leaving_atom": 91}], "other_changing_bonds": [{"atoms": "Si5–F8", "length_ang": 2.34, "bond_order": 0.14}]}, {"point": "intermediate 4", "what": "an intermediate with the bond broken and nothing in its place", "molecules": "GeSi₂H₈O + SiH₄O₂ + F⁻ + 3 H₂O", "free_energy_at_25_C_kJ_per_mol": {"ωB97M-V": 48.0, "PBE0-D3(BJ)": 57.0, "r²SCAN-D4": 47.0, "LC-ωPBE-D3(BJ)": 82.0, "ωB97M-V in C-PCM": 34.1}, "energy_without_thermal_terms_by_ωB97M-V_kJ_per_mol": -38.3, "centre": "Ge2", "centre's_charge": -0.09, "centre's_neighbours": [{"atoms": "Ge2–Si5", "group": "SiH₃(O), which leaves", "length_ang": 4.148, "bond_order": 0, "charge": 1.0}, {"atoms": "Ge2–O1", "group": "OH₂", "length_ang": 2.094, "bond_order": 0.49, "charge": -0.7, "hydrogen_bonds_accepted": 0, "angle_from_the_leaving_atom": 102}, {"atoms": "Ge2–Si3", "group": "SiH₃", "length_ang": 2.457, "bond_order": 1.0, "charge": 0.36, "angle_from_the_leaving_atom": 165}, {"atoms": "Ge2–Si4", "group": "SiH₃", "length_ang": 2.456, "bond_order": 1.01, "charge": 0.34, "angle_from_the_leaving_atom": 81}]}, {"point": "saddle 3", "what": "Between the two ends of its descents, Ge2–O6 forms, O6–O7 breaks, H25 moves from O9 to O7, H28 moves from O1 to O11 and H29 moves from O11 to O9.", "unstable_mode_per_cm": "156i", "that_mode_mostly_changes": ["Ge2–O6", "O6–O7"], "free_energy_at_25_C_kJ_per_mol": {"ωB97M-V": 86.3, "PBE0-D3(BJ)": 80.0, "r²SCAN-D4": 53.8, "LC-ωPBE-D3(BJ)": 119.5, "ωB97M-V in C-PCM": 68.6}, "energy_without_thermal_terms_by_ωB97M-V_kJ_per_mol": 10.0, "centre": "Ge2", "centre's_charge": 0.09, "centre's_neighbours": [{"atoms": "Ge2–Si5", "group": "SiH₃(O), which leaves", "length_ang": 2.901, "bond_order": 0.3, "charge": 0.88}, {"atoms": "Ge2–O1", "group": "OH₂", "length_ang": 2.003, "bond_order": 0.54, "charge": -0.72, "hydrogen_bonds_accepted": 0, "angle_from_the_leaving_atom": 107}, {"atoms": "Ge2–Si3", "group": "SiH₃", "length_ang": 2.427, "bond_order": 1.0, "charge": 0.38, "angle_from_the_leaving_atom": 128}, {"atoms": "Ge2–Si4", "group": "SiH₃", "length_ang": 2.439, "bond_order": 0.96, "charge": 0.35, "angle_from_the_leaving_atom": 123}, {"atoms": "Ge2–O6", "group": "O(O)(Si)", "length_ang": 2.622, "bond_order": 0.14, "charge": -0.57, "hydrogen_bonds_accepted": 0, "angle_from_the_leaving_atom": 36}], "other_changing_bonds": [{"atoms": "O6–O7", "length_ang": 1.566, "bond_order": 0.89}]}, {"point": "the products' complex", "molecules": "GeSi₃H₁₀O₂ + F⁻ + 4 H₂O", "free_energy_at_25_C_kJ_per_mol": {"ωB97M-V": -407.3, "PBE0-D3(BJ)": -388.6, "r²SCAN-D4": -405.5, "LC-ωPBE-D3(BJ)": -395.7, "ωB97M-V in C-PCM": -414.4}, "energy_without_thermal_terms_by_ωB97M-V_kJ_per_mol": -496.5, "centre": "Ge2", "centre's_charge": 0.82, "centre's_neighbours": [{"atoms": "Ge2–Si5", "group": "SiH₃(O), which leaves", "length_ang": 3.223, "bond_order": 0, "charge": 1.01}, {"atoms": "Ge2–O1", "group": "OH", "length_ang": 1.808, "bond_order": 0.79, "charge": -0.87, "hydrogen_bonds_accepted": 1}, {"atoms": "Ge2–Si3", "group": "SiH₃", "length_ang": 2.405, "bond_order": 0.94, "charge": 0.42}, {"atoms": "Ge2–Si4", "group": "SiH₃", "length_ang": 2.403, "bond_order": 0.94, "charge": 0.43}, {"atoms": "Ge2–O6", "group": "O(Si)", "length_ang": 1.843, "bond_order": 0.67, "charge": -0.97, "hydrogen_bonds_accepted": 1}]}], "barrier": {"at_25_C_kJ_per_mol": {"ωB97M-V": 86.3, "PBE0-D3(BJ)": 80.0, "r²SCAN-D4": 66.9, "LC-ωPBE-D3(BJ)": 119.5, "ωB97M-V in C-PCM": 68.6}, "range_over_the_methods_kJ_per_mol": 52.6, "that_range_as_percent_of_ωB97M-V's_barrier": 61, "by_ωB97M-V_it_runs": "from the separate reactants to saddle 3", "its_parts_by_ωB97M-V_kJ_per_mol": {"energy_in_a_vacuum": -62.7, "the_continuum": 72.7, "zero_point_energy": 8.2, "thermal_enthalpy": -7.6, "minus_T_times_entropy": 75.7}, "the_same_rise_by_the_structures'_B3LYP-D4_kJ_per_mol": 69.0}, "rates": [{"celsius": 25, "barrier_by_ωB97M-V_kJ_per_mol": 86.3, "log10_of_the_rate_per_second_with_1_mol_per_L_of_etchant_with_its_parts_together": {"ωB97M-V": -2.3, "PBE0-D3(BJ)": -1.2, "r²SCAN-D4": 1.1, "LC-ωPBE-D3(BJ)": -8.1, "ωB97M-V in C-PCM": 0.8}}, {"celsius": 80, "barrier_by_ωB97M-V_kJ_per_mol": 99.7, "log10_of_the_rate_per_second_with_1_mol_per_L_of_etchant_with_its_parts_together": {"ωB97M-V": -1.9, "PBE0-D3(BJ)": -0.9, "r²SCAN-D4": 0.9, "LC-ωPBE-D3(BJ)": -6.8, "ωB97M-V in C-PCM": 0.7}}], "other_minima": [{"point": "intermediate 5", "what": "an intermediate with the bond broken and nothing in its place", "molecules": "GeSi₂H₈O + SiH₄O + H₂O₂ + F⁻ + 2 H₂O", "free_energy_at_25_C_kJ_per_mol": {"ωB97M-V": 30.7, "PBE0-D3(BJ)": 36.8, "r²SCAN-D4": 30.6, "LC-ωPBE-D3(BJ)": 61.6, "ωB97M-V in C-PCM": 18.4}, "energy_without_thermal_terms_by_ωB97M-V_kJ_per_mol": -57.9, "centre": "Ge2", "centre's_charge": -0.09, "centre's_neighbours": [{"atoms": "Ge2–Si5", "group": "SiH₃(O), which leaves", "length_ang": 5.104, "bond_order": 0, "charge": 1.03}, {"atoms": "Ge2–O1", "group": "OH₂", "length_ang": 2.077, "bond_order": 0.49, "charge": -0.7, "hydrogen_bonds_accepted": 0, "angle_from_the_leaving_atom": 48}, {"atoms": "Ge2–Si3", "group": "SiH₃", "length_ang": 2.454, "bond_order": 1.01, "charge": 0.36, "angle_from_the_leaving_atom": 77}, {"atoms": "Ge2–Si4", "group": "SiH₃", "length_ang": 2.462, "bond_order": 1.01, "charge": 0.33, "angle_from_the_leaving_atom": 52}]}], "net_reaction": {"about": "That bond's reaction with the neutral reagent, between separate molecules in the continuum with no explicit water, each at 1 mol/L but for water, which is pure. The path's own products may differ from these, as by taking up water. Against eight measured equilibria, ωB97M-V's net reactions are 28 kJ/mol (109%) too favourable for the four in which HF replaces a borate's OH, and 6 (47%) off on average for the rest.", "smiles": "OO + [OH][Ge]([SiH3])([SiH3])[SiH3] >> O + [OH][Ge]([SiH3])([SiH3])[O][SiH3]", "free_energy_at_25_C_kJ_per_mol": {"ωB97M-V": -440.7, "PBE0-D3(BJ)": -417.7, "r²SCAN-D4": -430.6, "LC-ωPBE-D3(BJ)": -433.0, "CCSD(T)": -446.9, "ωB97M-V in C-PCM": -440.9}, "energy_without_thermal_terms_by_ωB97M-V_kJ_per_mol": -456.0}, "other_saddles_or_held_points": {"about": "These are the structures' own B3LYP-D4 energies, with no thermal terms, above the reactants' complex. None is on the paths above.", "list": [{"between": ["an intermediate with the bond broken and nothing in its place", "an intermediate with the bond broken and nothing in its place"], "is_a_saddle": true, "energy_kJ_per_mol": 31.6, "changing_bonds_ang": ["O–H 1.20", "Si–O 1.97", "O–H 1.22"]}, {"between": ["intermediate 5", "an intermediate with the bond broken and nothing in its place"], "is_a_saddle": true, "energy_kJ_per_mol": 40.9, "changing_bonds_ang": ["O–H 1.32", "F–H 1.03", "O–H 1.12", "O–H 1.38"]}, {"between": ["intermediate 2", "an intermediate with the bond broken and nothing in its place"], "is_a_saddle": false, "energy_kJ_per_mol": 46.5, "changing_bonds_ang": ["Si–O 3.37"]}, {"between": ["intermediate 4", "an intermediate with the bond broken and nothing in its place"], "is_a_saddle": true, "energy_kJ_per_mol": 48.4, "changing_bonds_ang": ["O–H 1.27", "F–H 1.27", "O–H 1.10", "O–H 1.15"]}, {"between": ["intermediate 4", "an intermediate with the bond broken and nothing in its place"], "is_a_saddle": false, "energy_kJ_per_mol": 48.8, "changing_bonds_ang": ["Si–O 3.37"]}, {"between": ["the reactants' complex", "an intermediate with the bond whole"], "is_a_saddle": true, "energy_kJ_per_mol": 50.2, "changing_bonds_ang": ["Si–O 2.12", "O–H 1.35", "O–H 1.11"]}, {"between": ["an intermediate with the bond whole", "an intermediate with the bond whole"], "is_a_saddle": true, "energy_kJ_per_mol": 57.1, "changing_bonds_ang": ["O–H 1.27", "O–H 1.16"]}, {"between": ["an intermediate with the bond broken and nothing in its place", "an intermediate with the bond broken and nothing in its place"], "is_a_saddle": true, "energy_kJ_per_mol": 58.5, "changing_bonds_ang": ["O–H 1.17", "O–H 1.26"]}, {"between": ["the reactants' complex", "an intermediate with the bond whole"], "is_a_saddle": true, "energy_kJ_per_mol": 61.4, "changing_bonds_ang": ["O–H 1.26", "Si–O 1.90", "O–H 1.57", "O–H 1.17", "O–H 1.02"]}, {"between": ["the products' complex", "an intermediate with the bond whole"], "is_a_saddle": true, "energy_kJ_per_mol": 61.5, "changing_bonds_ang": ["O–H 1.05", "Ge–Si 2.75", "Ge–O 2.65", "O–O 1.59", "F–H 1.39"]}, {"between": ["an intermediate with the bond broken and nothing in its place", "an intermediate with the bond broken and nothing in its place"], "is_a_saddle": true, "energy_kJ_per_mol": 62.7, "changing_bonds_ang": ["Si–F 2.18", "F–H 1.20", "O–H 1.54", "O–H 1.03", "O–H 1.16"]}, {"between": ["an intermediate with the bond broken and nothing in its place", "an intermediate with the bond broken and nothing in its place"], "is_a_saddle": true, "energy_kJ_per_mol": 63.5, "changing_bonds_ang": ["O–H 1.24", "Si–O 2.14", "O–H 1.18"]}, {"between": ["intermediate 3", "an intermediate with the bond broken and nothing in its place"], "is_a_saddle": true, "energy_kJ_per_mol": 64.0, "changing_bonds_ang": ["O–H 2.70"]}, {"between": ["an intermediate with the bond broken and nothing in its place", "an intermediate with the bond broken and nothing in its place"], "is_a_saddle": true, "energy_kJ_per_mol": 66.3, "changing_bonds_ang": ["O–H 1.32", "Si–F 2.43", "F–H 1.18", "O–H 1.12", "O–H 1.16"]}, {"between": ["intermediate 4", "an intermediate with the bond whole"], "is_a_saddle": true, "energy_kJ_per_mol": 77.3, "changing_bonds_ang": ["Ge–Si 2.76"]}]}, "starts_in_the_search": 24694, "series": ["Ge–SiH₃, with OH or SiH₃ on the centre, in which what changes is the number of SiH₃ groups on the centre", "Ge(OH)–SiH₃, with SiH₃ or GeH₃ on the centre, in which what changes is the number of GeH₃ groups on the centre", "M(OH) with three M′H₃ groups, one of which leaves, in which what changes is the elements M and M′", "Ge(SiH₃)₂(OH)–SiH₃ with each etchant"], "structures_ang": {"the separate cluster": ["O 1.787 0.954 -0.810", "Ge 0.280 0.121 -0.129", "Si 0.754 -2.191 -0.544", "Si 0.159 0.656 2.212", "Si -1.613 0.937 -1.366", "H 1.730 1.917 -0.717", "H 2.006 -2.586 0.151", "H -0.370 -3.017 -0.034", "H 0.911 -2.425 -2.002", "H 1.381 0.179 2.909", "H 0.044 2.127 2.390", "H -1.032 0.000 2.812", "H -1.741 2.407 -1.185", "H -2.851 0.278 -0.875", "H -1.443 0.642 -2.812"], "the reactants' complex": ["O -0.712 0.654 0.673", "Ge -1.200 0.107 -1.019", "Si -3.117 -1.317 -0.748", "Si -1.742 2.176 -2.103", "Si 0.634 -1.033 -2.073", "O 1.988 2.231 -0.081", "O 1.040 2.586 0.949", "F 0.775 -0.991 2.036", "O 0.027 -3.421 1.407", "O 1.393 1.203 3.483", "O 2.888 -0.164 0.746", "H -0.201 -0.038 1.177", "H -4.196 -0.582 -0.037", "H -3.619 -1.738 -2.083", "H -2.759 -2.525 0.038", "H -2.292 1.893 -3.453", "H -2.759 2.912 -1.308", "H -0.529 3.022 -2.239", "H 0.147 -1.561 -3.375", "H 1.770 -0.111 -2.323", "H 1.095 -2.170 -1.238", "H 2.366 1.363 0.244", "H 0.302 1.914 0.807", "H 0.316 -2.499 1.636", "H 0.132 -3.475 0.446", "H 1.407 1.815 2.722", "H 1.155 0.346 3.060", "H 2.108 -0.535 1.243", "H 3.584 -0.063 1.412"], "saddle 1": ["O -0.968 0.508 -2.364", "Ge 0.317 1.343 -1.274", "Si -0.119 3.699 -1.512", "Si 2.420 0.827 -2.323", "Si -0.083 0.466 0.956", "O -0.696 -2.117 -2.704", "O 0.045 -2.480 -1.519", "F -0.537 -0.371 3.224", "O -1.166 -2.784 2.741", "O 1.727 -0.069 4.427", "O -2.007 -2.814 0.175", "H -0.991 0.896 -3.253", "H -0.105 4.111 -2.942", "H -1.447 4.054 -0.941", "H 0.923 4.476 -0.789", "H 2.411 1.234 -3.754", "H 2.704 -0.630 -2.255", "H 3.524 1.553 -1.638", "H 0.428 1.565 1.804", "H 0.710 -0.776 1.006", "H -1.551 0.298 0.949", "H -0.793 -1.125 -2.602", "H -0.683 -2.620 -0.850", "H 2.187 0.633 3.945", "H -0.931 -1.829 2.969", "H 0.853 -0.174 3.951", "H -1.860 -3.037 3.368", "H -1.724 -2.795 1.130", "H -2.586 -2.043 0.072"], "intermediate 1": ["O -0.309 1.292 0.713", "Ge -0.668 1.035 -1.178", "Si -3.065 1.448 -1.163", "Si 0.172 3.144 -2.048", "Si 0.403 -1.393 -1.615", "O 0.770 -2.219 2.560", "O 1.556 -1.268 3.308", "F 1.122 -2.974 -1.792", "O -1.389 -0.726 2.114", "O 2.304 -3.643 0.684", "O 2.163 0.557 1.458", "H -0.587 2.158 1.049", "H -3.609 1.536 -2.551", "H -3.471 2.703 -0.462", "H -3.802 0.339 -0.488", "H 1.663 3.205 -2.010", "H -0.225 3.323 -3.476", "H -0.315 4.349 -1.311", "H 1.670 -0.753 -1.187", "H -0.576 -1.836 -0.596", "H -0.023 -1.281 -3.028", "H -0.078 -1.715 2.374", "H 1.837 -0.608 2.608", "H -2.012 -1.158 1.510", "H -1.027 0.047 1.597", "H 1.918 -3.477 -0.197", "H 1.753 -3.113 1.299", "H 1.266 0.871 1.157", "H 2.562 0.155 0.671"], "held point 1": ["O -0.557 0.835 0.172", "Ge -0.942 0.800 -1.771", "Si -3.179 1.801 -1.599", "Si 0.089 2.981 -2.242", "Si 1.287 -2.883 -1.693", "O 1.270 -2.514 1.502", "O 1.972 -1.531 2.294", "F 2.176 -4.155 -1.180", "O -1.154 -1.352 1.610", "O 0.010 -0.769 4.133", "O 2.041 0.543 0.648", "H -0.861 1.646 0.607", "H -3.665 2.293 -2.927", "H -3.312 2.965 -0.663", "H -4.223 0.829 -1.141", "H -0.277 3.494 -3.600", "H -0.238 4.093 -1.291", "H 1.586 2.919 -2.244", "H 2.042 -1.656 -1.380", "H -0.022 -2.949 -1.019", "H 1.139 -3.055 -3.156", "H 0.333 -2.157 1.497", "H 2.063 -0.754 1.661", "H -1.004 -1.065 2.535", "H -0.990 -0.530 1.069", "H 0.107 0.168 4.357", "H 0.797 -0.981 3.579", "H 1.069 0.681 0.443", "H 2.443 0.305 -0.201"], "intermediate 2": ["O -1.467 0.720 -0.439", "Ge 0.422 0.983 0.050", "Si 0.008 1.800 2.315", "Si 0.704 3.191 -0.952", "Si 3.147 -0.481 0.443", "O -1.639 -0.161 -2.907", "O -1.940 -1.552 -2.652", "F 4.677 -0.985 0.836", "O -2.456 -1.231 1.122", "O -0.627 -3.236 0.877", "O 0.383 -2.243 -1.469", "H -2.008 1.510 -0.285", "H -0.279 0.692 3.277", "H 1.184 2.528 2.882", "H -1.153 2.737 2.431", "H 0.758 3.130 -2.445", "H 1.991 3.822 -0.526", "H -0.370 4.185 -0.637", "H 3.098 -0.649 -1.020", "H 2.278 -1.395 1.205", "H 3.131 0.923 0.904", "H -1.615 0.232 -1.978", "H -1.082 -1.886 -2.264", "H -2.126 -0.503 0.525", "H -3.315 -1.487 0.756", "H -1.104 -4.072 0.766", "H -1.333 -2.548 0.994", "H 0.668 -1.354 -1.175", "H 0.062 -2.668 -0.634"], "held point 2": ["O -0.383 -0.346 0.227", "Ge 0.864 -0.068 -1.283", "Si 2.922 0.033 0.076", "Si 0.667 2.374 -1.215", "Si -2.596 -0.830 -3.044", "O -2.864 0.352 0.097", "O -2.738 1.786 0.032", "F -2.082 -1.291 -4.526", "O 1.287 -1.543 3.394", "O 0.165 0.803 2.549", "O 0.138 -2.905 1.287", "H -0.295 -1.281 0.516", "H 4.096 0.364 -0.796", "H 3.005 1.002 1.218", "H 3.268 -1.290 0.689", "H -0.548 2.905 -1.913", "H 0.639 3.017 0.138", "H 1.820 3.005 -1.933", "H -2.090 0.537 -2.820", "H -4.074 -0.860 -3.090", "H -2.062 -1.813 -2.084", "H 0.837 -3.295 0.741", "H -1.890 0.049 0.140", "H -2.655 1.961 -0.923", "H 2.249 -1.487 3.289", "H -0.041 0.441 1.636", "H 0.802 1.517 2.399", "H 0.611 -2.493 2.051", "H 0.950 -0.643 3.148"], "intermediate 3": ["O -1.225 0.486 -1.331", "Ge 0.234 1.945 -1.601", "Si 1.017 2.016 0.730", "Si -1.395 3.732 -1.189", "Si 1.026 -2.483 -1.126", "O -0.085 -1.647 -2.350", "O 0.668 -1.133 -3.482", "F 1.938 -3.296 0.177", "O -0.947 -1.689 2.673", "O -2.130 0.182 1.110", "O 1.782 -1.893 2.474", "H -1.661 -0.492 1.670", "H 1.759 0.785 1.140", "H 2.006 3.134 0.837", "H 0.014 2.257 1.813", "H -0.696 5.025 -0.915", "H -2.282 3.993 -2.364", "H -2.317 3.500 -0.034", "H 1.847 -1.254 -0.962", "H 1.492 -3.482 -2.122", "H -0.243 -2.684 -0.370", "H 2.101 -1.007 2.241", "H -0.864 -0.385 -1.684", "H 0.884 -0.215 -3.211", "H 0.038 -1.764 2.599", "H -2.039 1.019 1.590", "H -1.553 0.337 -0.391", "H 1.912 -2.426 1.656", "H -1.283 -2.563 2.421"], "saddle 2": ["O -0.961 -0.456 0.742", "Ge 0.649 0.836 1.038", "Si -0.818 2.687 1.716", "Si 0.903 0.073 3.353", "Si 1.974 -3.053 -0.448", "O 2.011 -2.302 -1.982", "O 0.790 -1.854 -2.631", "F -0.301 -2.515 -0.560", "O -2.800 0.785 -0.680", "O 1.118 0.892 -2.370", "O -1.343 2.062 -2.572", "H -0.680 -1.286 0.235", "H -1.339 3.481 0.562", "H -0.037 3.657 2.545", "H -2.018 2.315 2.526", "H 1.853 0.960 4.092", "H -0.349 0.029 4.169", "H 1.484 -1.302 3.439", "H 1.771 -2.200 0.738", "H 1.338 -4.386 -0.392", "H 3.448 -3.313 -0.490", "H -0.436 1.662 -2.522", "H -1.681 -0.023 0.190", "H 0.107 -2.054 -1.912", "H -3.399 0.176 -1.138", "H 0.989 -0.073 -2.528", "H 1.250 0.949 -1.399", "H -1.222 2.990 -2.321", "H -2.303 1.260 -1.399"], "intermediate 4": ["O 0.193 0.400 1.592", "Ge -1.622 0.182 0.570", "Si -2.893 0.809 2.576", "Si -1.752 -2.207 1.122", "Si -0.370 -1.367 -3.069", "O 0.902 -0.860 -2.073", "O 1.553 0.272 -2.711", "F 1.363 2.520 0.923", "O 2.045 -1.125 0.462", "O 0.347 2.231 -1.447", "O 3.562 1.180 0.461", "H 0.613 1.303 1.376", "H -2.472 0.163 3.858", "H -2.851 2.280 2.840", "H -4.342 0.480 2.400", "H -1.589 -2.581 2.561", "H -3.090 -2.728 0.704", "H -0.747 -3.026 0.381", "H -1.337 -0.265 -3.258", "H 0.176 -1.801 -4.374", "H -0.950 -2.497 -2.314", "H -0.499 1.800 -1.216", "H 0.767 2.399 -0.555", "H 2.696 -0.381 0.420", "H 1.657 -1.154 -0.438", "H 3.872 1.417 -0.426", "H 1.139 1.053 -2.212", "H 0.865 -0.252 1.229", "H 2.764 1.756 0.620"], "saddle 3": ["O -0.217 -0.306 1.576", "Ge -1.279 -0.960 0.009", "Si -3.222 0.434 0.425", "Si -1.988 -3.015 1.113", "Si 0.496 -0.915 -2.286", "O 0.351 0.540 -1.395", "O 1.347 1.635 -1.907", "F -0.279 2.083 1.829", "O 3.475 0.628 -0.537", "O 0.290 3.465 -0.258", "O 2.307 -1.066 1.246", "H -0.230 0.757 1.685", "H -3.065 1.808 -0.130", "H -4.406 -0.167 -0.258", "H -3.581 0.588 1.865", "H -0.832 -3.937 1.322", "H -2.626 -2.832 2.451", "H -2.968 -3.750 0.261", "H -0.681 -1.368 -3.071", "H 1.484 -0.484 -3.324", "H 1.150 -2.064 -1.610", "H 0.077 2.947 0.576", "H 0.907 4.159 0.020", "H 3.958 1.343 -0.097", "H 2.750 1.077 -1.045", "H 2.302 -1.932 0.811", "H 0.996 2.371 -1.327", "H 0.740 -0.583 1.464", "H 2.743 -0.456 0.594"], "the products' complex": ["O -0.192 0.578 -1.397", "Ge 1.468 0.516 -0.682", "Si 2.806 -0.647 -2.307", "Si 2.087 2.638 0.259", "Si 1.568 -2.150 1.127", "O 1.277 -0.563 0.801", "O -4.053 0.814 -0.229", "F -1.769 1.988 0.047", "O -0.997 0.539 2.107", "O -1.424 -1.929 -1.158", "O -2.893 -1.304 1.177", "H -0.816 1.157 -0.858", "H 2.010 -1.748 -2.901", "H 4.017 -1.189 -1.644", "H 3.199 0.320 -3.361", "H 3.499 2.560 0.710", "H 1.949 3.693 -0.775", "H 1.204 2.932 1.413", "H 2.702 -2.270 2.078", "H 0.361 -2.755 1.741", "H 1.912 -2.881 -0.120", "H -3.443 -0.632 0.712", "H -4.715 1.330 0.253", "H -1.281 1.145 1.372", "H -0.167 0.145 1.769", "H -1.935 -1.796 -0.329", "H -0.973 -1.066 -1.290", "H -2.206 -0.750 1.616", "H -3.197 1.325 -0.131"], "intermediate 5": ["O 0.614 1.200 1.136", "Ge -1.371 0.957 1.700", "Si -0.691 -0.104 3.806", "Si -1.698 -1.251 0.661", "Si 2.172 -2.401 0.208", "O 1.205 0.053 -2.559", "O 1.807 1.352 -2.722", "F 0.851 2.749 -0.808", "O -1.325 0.566 -3.149", "O 1.633 -0.872 -0.122", "O -1.676 2.658 -1.457", "H 1.033 0.367 0.781", "H -1.824 -0.885 4.392", "H -0.293 0.876 4.864", "H 0.457 -1.055 3.691", "H -1.621 -1.239 -0.830", "H -3.101 -1.665 0.985", "H -0.843 -2.397 1.100", "H 2.061 -2.581 1.672", "H 1.359 -3.422 -0.499", "H 3.590 -2.557 -0.208", "H -2.092 2.356 -0.630", "H 1.449 1.885 -1.942", "H -1.535 1.313 -2.528", "H 0.238 0.206 -2.801", "H 1.478 -0.560 -1.061", "H -1.863 -0.178 -2.836", "H 0.702 1.869 0.370", "H -0.716 2.758 -1.212"]}, "run_times": ["search by a learned potential (OrbMol-v2) plus a model of solvation, 3 runs (29 atoms): 590 to 696 s each on 32 vCPUs (AMD EPYC).", "convergence of saddles, with the descents to their ends, by B3LYP-D4 in C-PCM water, in PySCF, 26 runs (29 atoms): 409 to 3,533 s each on 16 vCPUs (AMD EPYC, Intel Xeon).", "relaxation of the lowest candidates by B3LYP-D4 in C-PCM water, in PySCF, 9 runs (29 atoms): 282 to 812 s each on 16 vCPUs (AMD EPYC, Intel Xeon).", "vibrations by B3LYP-D4 in C-PCM water, in PySCF, 12 runs (29 atoms): 603 to 1,589 s each on 32 vCPUs (AMD EPYC, Intel Xeon).", "def2-TZVPD single points in PySCF, in four functionals in SMD water, and in ωB97M-V also in C-PCM and a vacuum, 20 runs (29 atoms): 547 to 1,361 s each on 8 vCPUs (AMD EPYC, Intel Xeon).", "search by a learned potential (OrbMol-v2) plus a model of solvation, 3 runs (14 to 16 atoms): 30 to 355 s each on 16 vCPUs (AMD EPYC).", "relaxation of the lowest candidates by B3LYP-D4 in C-PCM water, in PySCF, 4 runs (3 to 15 atoms): 17 to 152 s each on 4 vCPUs (AMD EPYC).", "vibrations by B3LYP-D4 in C-PCM water, in PySCF, 2 runs (15 to 16 atoms): 193 to 218 s each on 16 vCPUs (AMD EPYC).", "vibrations by B3LYP-D4 in C-PCM water, in PySCF, 3 runs (3 to 14 atoms): 7 to 247 s each on 4 vCPUs (AMD EPYC).", "search by a learned potential (OrbMol-v2) plus a model of solvation, 2 runs (3 to 4 atoms): 10 to 60 s each on 4 vCPUs (AMD EPYC).", "relaxation of the lowest candidates by B3LYP-D4 in C-PCM water, in PySCF (16 atoms): 183 s on 8 vCPUs (AMD EPYC).", "def2-TZVPD single points in PySCF, in four functionals in SMD water, and in ωB97M-V also in C-PCM and a vacuum, 5 runs (3 to 16 atoms): 18 to 251 s each on 4 vCPUs (AMD EPYC)."]}